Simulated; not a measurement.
{"formula": "Am4Cm6O19", "space_group": "Cm", "property": "electric field gradients and quadrupole couplings", "method": {"name": "r²SCAN", "program": "dft", "known_error": "In our tests on 74 crystals, none a known magnet or with a U, 83 quadrupole couplings lay typically 10% from the measured ones, but small ones can be far off, and in four salts with nearly degenerate d orbitals Fe's Mössbauer splittings were mostly 1.6 to 3 times too large."}, "notes": ["The gradients are for atoms at rest. Vzz is the tensor's principal value of largest size. A coupling is the size of eQVzz/h, for the isotope's tabulated quadrupole moment Q (Stone, IAEA, INDC(NDS)-0833, 2021). A site's number counts its element's sites in the structure's order.", "Spin–orbit coupling is left out, which can move the gradients at and beside Am and Cm. In our tests it moved some heavy elements' by next to nothing, and Bi's in Bi₂Se₃ by over half.", "The gradients are those of the magnetic state, whose order, uneven filling of the orbitals or slight distortion can give a site a gradient or an asymmetry that the structure's symmetry forbids. Where it makes a site's atoms differ, the largest is given. An NQR line leaves out the hyperfine field of that order, which would split it.", "The remaining notes are on the crystal's structure and ground state.", "Nearly all the compounds of Am and Cm from which the hull is built are copies of like elements' compounds, so a missing competing phase is likelier than usual.", "A partly filled 5f shell has several states in r²SCAN, and a calculation can end in one that is up to 0.1 eV per atom above the lowest, with another gap and another ranking of the magnetic orders. In our tests against measurement, r²SCAN bound trivalent americium too weakly, by about 0.8 eV for each Am atom, and tetravalent by 0.4. So it can make americium divalent where it really isn't.", "The ground state's moments on americium are the spins alone, without the orbital moments that spin–orbit coupling brings. In trivalent americium, the usual kind, the orbital moment cancels the spin, so americium may really have no moment.", "r²SCAN can give a metal moments that are too large, or that the real one lacks, and can choose the wrong order."], "caution": "Some of these results are doubtful; see the notes after them.", "values": {"sites": {"Am1": {"Vzz_1e21_V_per_m2": null}, "Am2": {"Vzz_1e21_V_per_m2": null}, "Cm1": {"Vzz_1e21_V_per_m2": null}, "Cm2": {"Vzz_1e21_V_per_m2": null}, "Cm3": {"Vzz_1e21_V_per_m2": null}, "Cm4": {"Vzz_1e21_V_per_m2": null}, "O1": {"Vzz_1e21_V_per_m2": -0.62, "asymmetry": 0.36, "Vzz_axis": "along b", "isotope": "17O", "quadrupole_coupling_size_MHz": 0.386, "highest_NQR_line_MHz": 0.113}, "O2": {"Vzz_1e21_V_per_m2": -0.91, "asymmetry": 0.33, "Vzz_axis": "at 89° to its shortest bond (to Cm)", "isotope": "17O", "quadrupole_coupling_size_MHz": 0.565, "highest_NQR_line_MHz": 0.166}, "O3": {"Vzz_1e21_V_per_m2": 2.03, "asymmetry": 0.76, "Vzz_axis": "at 28° to its shortest bond (to Cm)", "isotope": "17O", "quadrupole_coupling_size_MHz": 1.26, "highest_NQR_line_MHz": 0.347}, "O4": {"Vzz_1e21_V_per_m2": 0.94, "asymmetry": 0.98, "isotope": "17O", "quadrupole_coupling_size_MHz": 0.584, "highest_NQR_line_MHz": 0.155}, "O5": {"Vzz_1e21_V_per_m2": 1.95, "asymmetry": 0.51, "Vzz_axis": "towards a neighbouring Am", "isotope": "17O", "quadrupole_coupling_size_MHz": 1.21, "highest_NQR_line_MHz": 0.346}, "O6": {"Vzz_1e21_V_per_m2": -1.77, "asymmetry": 0.71, "Vzz_axis": "towards a neighbouring Cm", "isotope": "17O", "quadrupole_coupling_size_MHz": 1.1, "highest_NQR_line_MHz": 0.305}, "O7": {"Vzz_1e21_V_per_m2": 1.89, "asymmetry": 0.44, "Vzz_axis": "towards a neighbouring Am", "isotope": "17O", "quadrupole_coupling_size_MHz": 1.17, "highest_NQR_line_MHz": 0.339}, "O8": {"Vzz_1e21_V_per_m2": -1.75, "asymmetry": 0.55, "Vzz_axis": "at 81° to its shortest bond (to Cm)", "isotope": "17O", "quadrupole_coupling_size_MHz": 1.08, "highest_NQR_line_MHz": 0.309}, "O9": {"Vzz_1e21_V_per_m2": -1.93, "asymmetry": 0.63, "Vzz_axis": "towards a neighbouring Cm", "isotope": "17O", "quadrupole_coupling_size_MHz": 1.19, "highest_NQR_line_MHz": 0.336}, "O10": {"Vzz_1e21_V_per_m2": -1.84, "asymmetry": 0.87, "Vzz_axis": "towards a neighbouring Cm", "isotope": "17O", "quadrupole_coupling_size_MHz": 1.14, "highest_NQR_line_MHz": 0.308}, "O11": {"Vzz_1e21_V_per_m2": 1.83, "asymmetry": 0.96, "Vzz_axis": "at 31° to its shortest bond (to Cm)", "isotope": "17O", "quadrupole_coupling_size_MHz": 1.13, "highest_NQR_line_MHz": 0.302}}}, "structure": {"cell": {"a": 6.643, "b": 19.153, "c": 6.646, "beta": 109.22}, "sites": [["Am", "4b", 0, 0.199, 0], ["Am", "4b", 0.0035, 0.2988, 0.502], ["Cm", "2a", 0.0268, 0, 0.0048], ["Cm", "2a", 0.4982, 0, 0.4779], ["Cm", "4b", -0.0015, 0.3918, 0.0052], ["Cm", "4b", 0.0028, 0.0987, 0.5003], ["O", "2a", 0.1334, 0, 0.3685], ["O", "2a", 0.4013, 0, 0.1013], ["O", "2a", 0.8611, 0, 0.643], ["O", "4b", 0.1284, 0.2969, 0.8688], ["O", "4b", 0.1187, 0.3934, 0.376], ["O", "4b", 0.1369, 0.1954, 0.3734], ["O", "4b", 0.1273, 0.1069, 0.8825], ["O", "4b", 0.3571, 0.406, 0.1055], ["O", "4b", 0.373, 0.2949, 0.6226], ["O", "4b", 0.379, 0.2082, 0.1307], ["O", "4b", 0.3994, 0.0924, 0.6493]], "relaxed_in": "r²SCAN", "starting_structure": "a guess, made by putting other elements into another crystal's structure, with its cell estimated from like compounds, by learned potentials and a fit to DFT's volumes"}, "ground_state": {"method": "r²SCAN", "program": "dft", "energy_above_hull_meV_per_atom": 18, "magnetic_order": "ferromagnetic"}, "notes_on_the_results": {"notes": ["In 10²¹ V/m², Vzz comes out as −17.4 (asymmetry 0.34) at Am1, +22.5 (asymmetry 0.21) at Am2, +37.5 (asymmetry 0.30) at Cm1, +37.6 (asymmetry 0.15) at Cm2, +38.7 (asymmetry 0.16) at Cm3 and +8.56 (asymmetry 0.39) at Cm4. That isn't given as a value, since the f shell may be partly filled, and this calculation can't be relied on for which of its orbitals are filled.", "By Löwdin's projections, O3's p orbital along the axis of Vzz holds 1.57 electrons, and the two across it 1.65 each on average; O5's p orbital along the axis of Vzz holds 1.56 electrons, and the two across it 1.62 each on average; O9's p orbital along the axis of Vzz holds 1.63 electrons, and the two across it 1.57 each on average. These counts move charge from anions to cations, so they compare only between sites with like neighbours, and to about 0.03 electron. In our tests an imbalance of under 0.2 electron followed the gradient poorly.", "Where the asymmetry is near 1, Vzz's sign and axis say little.", "The remaining notes are on the crystal's structure and ground state.", "r²SCAN puts the filled 5f levels of americium too high and the empty ones too low, which can close a gap, and then makes its magnetic order unreliable. Such salts are usually insulators, so the real crystal may well have a gap.", "Spin–orbit coupling takes the ground state's density of states at the Fermi level from 0.33 to 0.41 per eV per atom."]}, "run_times": {"this_property": ["r²SCAN single point with electric field gradients, 2 runs (29 atoms, spin-polarised): 6.5 min (162 k-points) and 6.9 min (240 k-points) on 16 vCPUs (Intel Xeon).", "r²SCAN single point (29 atoms, 240 k-points, spin-polarised): 5.6 min on 16 vCPUs (Intel Xeon).", "Together these used 5.0 vCPU-hours."]}}